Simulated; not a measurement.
{"formula": "Cs3Cd2GeBr9", "space_group": "P-3m1", "property": "Bader charges", "method": {"name": "r²SCAN+rVV10, with Bader's analysis of the density", "program": "our DFT code", "known_error": "In our tests on over 100 crystals, our DFT code's and VASP's mean charges of an element differed by 0.01 e in the median, and by about 0.3 e at most, in perchlorates, where our DFT code's match a calculation with all the electrons."}, "notes": ["A Bader charge is not an oxidation state: in a salt it's usually smaller, and in an alloy it also counts how the atoms share the space.", "Our own script averages the atoms' charges, and gives any maximum of the density on a bond between two like atoms of a non-metal or metalloid to those atoms.", "The remaining notes are on the crystal's structure and ground state.", "The gap of a halide in r²SCAN+rVV10 is typically 25 to 35% too narrow, by our tests."], "values": {"mean_charges_e": {"Cs": 0.86, "Cd": 1.08, "Ge": 1.04, "Br": -0.64}, "mean_basin_volumes_Å3": {"Cs": 38.9, "Cd": 16.6, "Ge": 16.6, "Br": 36.8}}, "structure": {"cell": {"a": 7.774, "c": 9.519}, "sites": [["Cs", "1a", 0, 0, 0], ["Cs", "2d", "1/3", "2/3", 0.3332], ["Cd", "2d", "1/3", "2/3", 0.8332], ["Ge", "1b", 0, 0, 0.5], ["Br", "3e", 0.5, 0, 0], ["Br", "6i", 0.1667, 0.8333, 0.6664]], "relaxed_in": "r²SCAN+rVV10", "starting_structure": "a calculated one from the Alexandria database"}, "ground_state": {"method": "r²SCAN+rVV10", "program": "our DFT code", "energy_above_hull_meV_per_atom": 16, "magnetic_order": "none"}, "run_times": {"this_property": ["Our DFT code, r²SCAN+rVV10 single point with Bader charges (15 atoms, 100 k-points): 45 s on 4 vCPUs (Intel Xeon)."]}}